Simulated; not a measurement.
{"formula": "Pd2IrSe6", "space_group": "C2/m", "property": "one free layer's structure and bands, and the energy to peel it off the crystal", "method": {"name": "r²SCAN+rVV10", "program": "dft", "known_error": "In our tests its exfoliation energies lay within the wide scatter of measurements for three crystals and 35% under the one measurement for a fourth, and of gapless layers only graphene has been compared, whose work function it put 0.3 eV too low."}, "notes": ["Energies are for each Å² that the layer has in the crystal.", "The layer's values leave out spin–orbit coupling.", "The shortest contact between the crystal's layers is Se–Se.", "The layer was relaxed with about 14 Å of vacuum between its images, keeping its symmetry, and wasn't tested for distortions or unstable vibrations. Its cell is converged to about 0.3% by its stress, with any steps made between relaxations in fixed cells.", "The space group and the ground state are the bulk crystal's, as are the sizes of the errors in the later notes, though their warnings about the method hold for the layer too."], "caution": "The crystal's structure or ground state is in some doubt; see the notes after the results.", "values": {"exfoliation_energy_meV_per_Å2": 40.9, "exfoliation_energy_meV_per_atom": 164, "layer_band_gap_eV": 0.0, "layer_states_at_fermi_level_per_eV_per_atom": 0.49, "layer_work_function_eV": 5.68, "layer_magnetic_order": "none", "layer_thickness_between_outermost_nuclei_Å": 2.74, "layer_strain_when_freed_percent": {"least": -3.9, "greatest": -1.2}, "layer_spacing_in_the_crystal_Å": 4.97, "shortest_contact_between_layers_Å": 3.16}, "structure": {"free_layer": {"layer_group_in_its_standard_setting": "c2/m11", "cell": {"a": 3.678, "b": 9.494, "gamma": 101.17}, "columns": ["element", "x", "y", "height_Å"], "atoms": [["Pd", 0.3324, 0.6647, -0.004], ["Pd", 0.6676, 0.3353, 0.004], ["Ir", 0.0, 0.0, 0.0], ["Se", 0.2191, 0.4382, -1.372], ["Se", 0.8881, 0.7761, -1.35], ["Se", 0.554, 0.1081, -1.343], ["Se", 0.446, 0.8919, 1.343], ["Se", 0.1119, 0.2239, 1.35], ["Se", 0.7809, 0.5618, 1.372]], "relaxed_in": "r²SCAN+rVV10"}, "bulk_crystal": {"cell": {"a": 11.861, "b": 3.722, "c": 8.152, "beta": 94.54}, "sites": [["Pd", "4i", 0.3321, 0, 0.6686], ["Ir", "2a", 0, 0, 0], ["Se", "4i", 0.1961, 0, 0.1297], ["Se", "4i", 0.1347, 0, 0.5281], ["Se", "4i", 0.5298, 0, 0.8061]], "relaxed_in": "r²SCAN+rVV10", "starting_structure": "a calculated one from the Alexandria database"}}, "ground_state": {"method": "r²SCAN+rVV10", "program": "dft", "energy_above_hull_meV_per_atom": 11, "magnetic_order": "none"}, "notes_on_the_results": {"notes": ["The remaining notes are on the crystal's structure and ground state.", "The crystal's relaxation moved far from the starting structure."]}, "run_times": {"this_property": ["r²SCAN+rVV10 single point, 15 runs (9 atoms): from 14 s (90 k-points, cell with vacuum) to 57 s (1,260 k-points) on 16 vCPUs, summing to 10 min.", "r²SCAN+rVV10 relaxation in a fixed cell, 7 runs (9 atoms, 90 k-points, cell with vacuum): from 19 s (4 steps) to 23 s (5 steps) on 16 vCPUs (AMD EPYC), summing to 2.4 min.", "r²SCAN+rVV10 single point with band energies (9 atoms, 90 k-points, bands at 123 k-points, cell with vacuum): 22 s on 16 vCPUs (AMD EPYC).", "Together these used 3.4 vCPU-hours."]}}